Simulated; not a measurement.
{"property": "adsorption energy", "adsorbate": "HBr", "adsorbate_name": "hydrogen bromide", "adsorbate_formula": "HBr", "surface": "bare CoSi₂(111), ending in a Si–Co–Si trilayer", "series": ["Adsorption of the hydrides of Ge, As, Se and Br on bare CoSi₂(111), ending in a Si–Co–Si trilayer, changing the element", "Adsorption of the hydrogen halides on bare CoSi₂(111), ending in a Si–Co–Si trilayer, changing the halogen", "Adsorption of HBr on bare silicides and aluminides, changing the compound"], "definition": "The energy of the slab with one adsorbate, less those of the relaxed clean slab and the free adsorbate, so that a negative one means binding. It has no zero-point, thermal or spin–orbit term.", "method": "Plane-wave PAW DFT, with a dipole correction and Gaussian smearing of 0.2 eV, extrapolated to none. r²SCAN+rVV10 relaxed the slabs at a cutoff of 570 eV with a shifted 3×3 mesh. rev-vdW-DF2 and vdW-DF2 each relaxed the lowest structure and its references again, with no search of its own (so a looser form may be lower in it) and with the slab scaled to its own lattice, at 510 eV (570 for vdW-DF2). The free adsorbate is in a box, at Γ with 0.01 eV of smearing. The DFT code's cutoffs are the middle of a smooth edge, and its single points have its search for lower electronic states. The slab's runs have no spin.", "slab": "The slab was cut from the bulk crystal, with 3 Si–Co–Si trilayers. The lowest is held at the bulk's places. Its cell has 54 Si and 27 Co, and one adsorbate on one side, which is 0.91 per nm².", "search": "The learned potential PET-MAD with D3 and another learned potential proposed poses from 208 starts and 24 further moves. DFT took a few steps in 12 trials, and went on to relax 4. The search was for the whole molecule, and didn't look for its reactions, whose products may lie much lower. Starts were put in contact, so a barrier may lie between the gas and a structure here.", "known_errors": "This sort of face wasn't checked against measurements. On others r²SCAN+rVV10 mostly bound small adsorbates too strongly, with mean errors of 23% for atoms, radicals and CO on bare metals, 31% for other molecules there and 41% on bare conducting compounds. Against the RPA on its own structures, on Cu, Ru, Mo and TiN, r²SCAN+rVV10 bound molecules more strongly by 0.42 eV on average (44%, in 38 cases), and atoms and radicals by 0.45 eV (12%, in 17). rev-vdW-DF2 did so by 21% and 13%. In 70 random cases, two searches that were at least as thorough as this one differed by over 0.05 eV in five (by up to 1.2 eV, or about 50%), and in a sixth only one of them found a minimum with the molecule whole. So a lower structure is missed in a few per cent or more. In 25 cases, 1.3 to 2 times the area moved the energy by 0.02 eV on average (1%), and 0.19 at most. On ten metallic faces two more held layers moved CO's and O's energies by 0.06 eV on average (2%), and by 0.13 at most.", "adsorption_energy_eV": {"r²SCAN+rVV10": -0.23, "rev-vdW-DF2": -0.23, "vdW-DF2": -0.2}, "agreement": "The 3 functionals agree on the sign. They span 0.03 eV, or 13% of r²SCAN+rVV10's value.", "lower_product_from_another_start": {"about": "So in r²SCAN+rVV10 the whole adsorbate is at best metastable. The barrier to this wasn't calculated and may be high, and other products may lie lower.", "binding": "It is split into Br (bonded to the surface's Co and Si) and H (bonded to the surface's Co). Within the adsorbate 1 Br–H bond opened.", "energy_from_the_same_zero_eV": {"r²SCAN+rVV10": -2.0, "rev-vdW-DF2": -1.68, "vdW-DF2": -1.13}}, "in_r²SCAN+rVV10": {"geometry": {"about": "A bond here is a distance within 0.4 Å of the sum of two covalent radii, or 0.3 Å with H.", "binding": "No atom of it is within bonding distance of the surface, and it has no ordinary hydrogen bond.", "pair_that_comes_nearest_to_a_bond_ang": {"adsorbate H to surface Co": 2.66}, "height_of_its_lowest_Br_over_the_outermost_Si_ang": 3.45, "its_most_changed_bonds_free_and_adsorbed_ang": {"Br–H": [[1.418, 1.443]]}, "largest_move_in_the_slab_but_for_H_ang": {"Co": 0.01}, "shortest_distance_to_its_periodic_images_ang": 11.26}, "parts_of_the_energy_eV": {"straining_the_slab": 0.0, "straining_the_adsorbate": 0.01, "joining_the_two_in_those_shapes": -0.24}, "rVV10's_term_within_the_whole_eV": -0.12, "bader_charges_e": {"net_on_the_adsorbate's_atoms": -0.07}, "dipole_of_the_free_adsorbate_debye": 0.83, "work_function_clean_and_covered_eV": [5.33, 5.66], "d_band_centre_of_the_clean_site_from_the_fermi_level_eV": {"Co": -1.28}, "vibrations": {"about": "Harmonic and unscaled. The slab is fixed. Modes against the surface are rough, and those under 100 cm⁻¹ aren't listed.", "free_per_cm": [2640], "adsorbed_per_cm": [2291, 237, 236], "change_of_zero_point_energy_on_adsorption_eV": 0.01}, "other_relaxed_structures": [{"binding": "Its Br is bonded to 1 Co of the surface.", "closest_bonds": ["adsorbate Br to surface Co, 2.58 Å"], "energy_from_the_same_zero_eV": -0.12}], "structure": {"about": "In Å, from the slab's nearest atom, with z along the outward normal.", "cell_ang": [[11.259, 0.0, 0.0], [-5.629, 9.75, 0.0], [0.0, 0.0, 25.0]], "adsorbate": ["Br 0.02 0.03 4.10", "H 0.01 0.01 2.66"], "nearest_atoms_of_the_slab": ["Co 0.00 0.00 0.00", "Si 1.88 -1.08 0.65", "Si 0.00 2.17 0.65", "Si -1.88 -1.08 0.65", "Si 1.88 1.08 -0.80", "Si -1.87 1.08 -0.80", "Si 0.00 -2.17 -0.80", "Co 1.88 3.25 -0.01", "Co 3.75 0.00 -0.01", "Co -1.88 3.25 -0.01"]}}, "as_the_other_functionals_relaxed_it": {"rev-vdW-DF2": {"lattice_longer_by_percent": 0.8, "distance_from_its_H_to_Co_ang": 2.62}, "vdW-DF2": {"lattice_longer_by_percent": 3.1, "distance_from_its_H_to_Co_ang": 2.96}}, "orbital_levels_from_the_vacuum_eV": {"about": "An empty level within 1.2 eV of the vacuum is left out.", "r²SCAN+rVV10": {"free_adsorbate": {"highest_filled": -7.74}}}, "runs_below": "They are those on the slab with its adsorbate, and any that ran out of memory. The references' had like inputs, and are left out with their warnings. The first steps were stopped after six on purpose, which the DFT code can call a failure.", "run_times": ["relaxations with a learned potential, and not DFT (83 atoms): 18 s on one shared H100.", "search for poses with the learned potential PET-MAD-S 1.6.0 and D3 (83 atoms): 893 s on 16 vCPUs (Intel Xeon).", "r²SCAN+rVV10 first steps from several poses in the DFT code, 4 runs (83 atoms): 666 to 2,432 s each on 8 vCPUs (AMD EPYC, Intel Xeon).", "r²SCAN+rVV10 relaxation, 2 runs (83 atoms): 101 to 358 s each on 8 vCPUs (AMD EPYC).", "r²SCAN+rVV10 forces at displaced structures, for vibrations, in the DFT code (83 atoms): 860 s on 8 vCPUs (AMD EPYC).", "r²SCAN+rVV10 single point, 4 runs (83 atoms): 189 to 336 s each on 8 vCPUs (AMD EPYC).", "rev-vdW-DF2 relaxation, 2 runs (83 atoms): 102 to 116 s each on 8 vCPUs (AMD EPYC).", "rev-vdW-DF2 single point, 2 runs (83 atoms): 86 to 98 s each on 8 vCPUs (Intel Xeon).", "vdW-DF2 relaxation, 2 runs (83 atoms): 462 to 515 s each on 8 vCPUs (Intel Xeon).", "vdW-DF2 single point, 2 runs (83 atoms): 65 to 135 s each on 8 vCPUs (AMD EPYC, Intel Xeon)."]}